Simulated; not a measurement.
{"formula": "KSmHP3O10", "space_group": "P-1", "property": "refractive index and optical absorption", "method": {"name": "r²SCAN by independent particles, moved to HSE06's gap, without excitons, local fields, phonons or spin–orbit coupling", "program": "our DFT code"}, "notes": ["The 4f electrons of Sm are held in the core, so every transition from or to them is missing, and the real crystal can absorb light below these onsets.", "The onsets share the error of HSE06's gap. In our tests on 19 crystals other than halides to which it gave over 6 eV, HSE06 missed the measured gap, mostly an edge of absorption, by 0.65 eV on average, and was usually too narrow.", "The remaining notes are on the crystal's structure and ground state.", "Sm is calculated as trivalent, with its 4f electrons held in the core, so their moment and levels are left out. Its PAW file is pslibrary's, regenerated with an added f projector that was set by agreement with VASP.", "Sm's empty 4f level may really lie below the conduction band, and narrow the gap.", "The gap in r²SCAN is usually too narrow, unless a real 4f level lies inside it."], "structure": {"cell": {"a": 6.961, "b": 7.729, "c": 8.563, "alpha": 73.49, "beta": 73.52, "gamma": 82.51}, "sites": [["K", "2i", 0.2076, 0.2181, 0.038], ["Sm", "2i", 0.2253, 0.1292, 0.5117], ["H", "2i", 0.3137, 0.6974, 0.0792], ["P", "2i", 0.1467, 0.5385, 0.639], ["P", "2i", 0.3286, 0.7291, 0.8152], ["P", "2i", 0.3296, 0.8082, 0.3412], ["O", "2i", 0.0421, 0.3455, 0.3358], ["O", "2i", 0.1348, 0.9277, 0.3699], ["O", "2i", 0.1345, 0.3387, 0.6759], ["O", "2i", 0.1938, 0.891, 0.7622], ["O", "2i", 0.2571, 0.6415, 0.009], ["O", "2i", 0.278, 0.6024, 0.4489], ["O", "2i", 0.2831, 0.564, 0.7514], ["O", "2i", 0.4173, 0.8003, 0.1626], ["O", "2i", 0.4498, 0.2475, 0.2427], ["O", "2i", 0.4644, 0.869, 0.426]], "relaxed_in": "r²SCAN", "starting_structure": "a calculated one from the Materials Project"}, "values": {"refractive_index_at_long_wavelengths": 1.6, "electronic_permittivity": 2.55, "refractive_index_at_589_nm": 1.61, "refractive_index_at_589_nm_by_polarisation": {"at 56° from b": 1.6, "at 23° from a": 1.61, "at 36° from b": 1.62}, "birefringence_at_long_wavelengths": 0.021, "birefringence_at_589_nm": 0.022, "abbe_number": 77, "onset_of_direct_absorption_at_1_per_μm_eV": 8.06, "onset_above_band_gap_eV": 0.63, "onset_of_direct_absorption_at_10_per_μm_eV": 8.57, "direct_absorption_at_589_nm_per_μm": 0, "efficiency_of_an_ideal_solar_cell_0.5_μm_thick_by_direct_absorption_percent": 0.0}, "ground_state": {"method": "r²SCAN", "program": "our DFT code", "energy_above_hull_meV_per_atom": 0, "magnetic_order_without_4f_moments": "none"}, "notes_on_the_results": {"notes": ["Every transition is moved up by 1.11 eV, which makes the least direct gap 7.49 eV, as in HSE06. The band gap in HSE06 is 7.43 eV, and without phonons nothing is absorbed between the two.", "The transition across r²SCAN's least direct gap, at Γ, is weak: its Kane energy 2|p|²/m is 0.01 eV, as a mean over polarisations. The first transition at that point whose mean Kane energy is 1 eV or more lies 1.23 eV higher.", "Direct absorption that is under 1 per μm, but can still matter in a thick piece, begins at the least direct gap of 7.49 eV.", "Some polarisation reaches 1 per μm at 7.99 eV, and at 8.16 eV all of them do, a spread of 0.18 eV. The first polarisation lies at 39° from c and the last nearly perpendicular to the ac plane, 68° apart.", "Up to 14 eV, the mean ε₂, smoothed, has a peak of 3.3 at 11.8 eV."], "on_the_method": {"known_error": "We have no test with 4f electrons held in the core, and in our tests on 54 other crystals with direct gaps over 1.2 eV, it missed the refractive index measured below the gap by 3% on average."}}, "run_times": {"this_property": ["Our DFT code, HSE06 single point with band energies (32 atoms, 12 k-points, bands at 4 k-points): 2.9 min on 16 vCPUs (AMD EPYC).", "Our DFT code, r²SCAN single point with independent-particle optics, 2 runs (32 atoms, 45 k-points): 19 s (1 k-point for the optics, 74 empty bands) and 6.0 min (109 empty bands) on 16 vCPUs (AMD EPYC).", "Together these used 2.4 vCPU-hours."]}}